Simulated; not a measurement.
{"material": "amorphous SiO₂/largely crystalline HfO₂ with an oxide layer of 75% La and 25% Tc", "family": "dipole layers between amorphous silica and largely crystalline hafnia", "design": {"dopant": "La", "codopant": "Tc", "share": 25}, "added_cations_1e14_per_cm2": {"La": 5.44, "Tc": 1.81}, "method": "Learned potentials made this structure. NEP89 quenched the two films, and PET-MAD relaxed them, and then, with every mass set to 25 u, melted the middle of the stack at 5000 K, held it at 3200 K for 4.5 ps, cooled it to 1400 K in 9 ps and then to 100 K, and relaxed it. r²SCAN at 500 eV (PAW, Γ point, dipole correction) then relaxed it for up to 12 steps, towards 0.12 eV/Å. Atoms tagged 0 stayed where the potentials put them, and those tagged 2 moved as one body. The undoped stacks' and crystalline oxides' values were calculated beforehand in the DFT code, with the same PAW files. A threshold shift is the vacuum step of a blank, which is the same stack with a layer of HfO₂, less this stack's. In trials with Tc alone, no chain of bonds joined the silica to the hafnia in 8 of 11 cells. The shift of such a cell is that of two separate faces with the oxide between them, and not of a bonded gate stack.", "check_against_measurements": "This method missed its check: for six elements, differences between mean shifts were 0.32 V off, where 0.25 was allowed and predicting no change gives 0.44. That supports a large change's direction, and not its size. The other quantities are unchecked. No measured shift was compared for Tc.", "limits": "There is no silicon channel, gate metal or fixed charge, and the layer was put at the interface by hand. The potentials have no explicit long-range electrostatics. PET-MAD's energies favour large dipoles more than r²SCAN's do, so it probably exaggerates differences between layers. The slab's free faces can set its gap. The melt's height is fixed by an assumed volume for each oxide, which the added thickness mostly repeats.", "note": "This is one small glass. Its step scatters from glass to glass by 0.6 to 1.2 V, depending on the layer, so only the mean of many is a prediction. A state's shares are as the DFT code divides it among the atoms, and another division would give other shares.", "zero_of_the_shifts": "The blank only adds HfO₂ to HfO₂, which should shift nothing, yet its vacuum step lies 0.26 ± 0.05 V from that of the stack with no layer, for an unknown cause. So the zero of these shifts is unsure by about that much, and those from the blank were mostly more negative than the measured ones.", "threshold_shift_of_all_cells_V": {"mean": -0.511, "standard_error": 0.071, "cells": 113, "mean_from_the_stack_with_no_layer": -0.247}, "left_out_of_the_mean_because": "the gap was under 0.2 eV", "r2SCAN": {"vacuum_step_hafnia_less_silica_eV": 0.32, "slab_gap_eV": 0.042, "highest_filled_state_shares": {"O": 0.95, "Si": 0.0, "Hf": 0.04, "La": 0.0, "Tc": 0.0}, "lowest_empty_state_shares": {"O": 0.49, "Si": 0.02, "Hf": 0.0, "La": 0.0, "Tc": 0.48}, "threshold_shift_V": -1.913, "largest_force_left_eV_per_angstrom": 0.133, "dopants": {"La": {"effective_coordination_number": 4.9, "oxygen_bond_angstrom": 2.394, "share_of_its_oxygens_on_Si": 0.25, "share_of_its_oxygens_on_Hf": 0.71}, "Tc": {"effective_coordination_number": 4.25, "oxygen_bond_angstrom": 1.756, "share_of_its_oxygens_on_Si": 0.44, "share_of_its_oxygens_on_Hf": 0.11}}, "Si_O_Si_bridges": 43, "oxygens_on_one_Si": 10, "O_O_bonds": 0}, "structure_from_the_learned_potentials": {"cell_angstrom": [10.5, 10.5, 30.0], "elements": "O O O Si O O Si O O Si Si Si O O Si Si O Si O Si O Si Si Si O O Si O Si O O O Si Si O O Si O O Si O O Si O O O O O O O O O O Si O Si Si O O Si O O O O O O O O Si O O O O O O O Hf Hf Hf Hf Hf Hf O Hf O Hf O O O O Hf O Hf O O O Hf O O Hf O O O O O O Hf Hf O O O O Hf Hf O O O O O O O O O O Hf O O O O O Hf Hf Hf Hf O Hf O Hf O O O O O Hf La La La O O O O O O O O La La Tc O La O O O O Tc O O O", "tags": "100100001000001110111101111100100010100001000010111100110001100001110101211222212111111212221122221122111111212121212111212221212211222212121221111111111111111111111111", "positions_angstrom": [[1.913, 9.869, 12.993], [1.394, 6.51, 7.349], [8.62, 4.161, 5.092], [0.873, 6.354, 10.931], [8.257, 10.079, 8.631], [5.277, 7.773, 5.563], [3.845, 8.242, 6.131], [9.301, 0.424, 6.53], [6.184, 8.679, 13.123], [4.896, 7.31, 8.842], [1.675, 0.043, 8.717], [8.517, 4.153, 8.219], [9.757, 8.275, 7.263], [2.667, 0.768, 7.68], [8.144, 10.21, 10.275], [7.93, 2.202, 12.086], [8.728, 1.787, 13.386], [6.628, 7.547, 6.417], [4.491, 5.938, 9.539], [2.501, 0.331, 11.814], [6.354, 2.986, 9.59], [9.292, 9.324, 14.948], [4.367, 3.67, 6.134], [9.327, 7.904, 12.114], [8.415, 1.208, 10.832], [10.497, 4.997, 11.17], [8.864, 5.088, 11.088], [0.393, 7.438, 12.052], [2.022, 5.938, 5.966], [6.277, 7.185, 7.984], [9.053, 9.063, 10.989], [3.202, 4.806, 6.0], [3.911, 0.792, 6.669], [8.727, 9.536, 7.181], [6.258, 2.244, 12.101], [3.847, 7.892, 7.735], [1.711, 10.019, 14.657], [3.892, 2.138, 5.711], [4.679, 3.568, 7.723], [0.535, 7.675, 8.069], [0.061, 2.708, 6.26], [8.285, 3.795, 11.83], [7.195, 4.681, 5.762], [7.486, 8.92, 6.349], [1.434, 8.998, 8.313], [0.747, 5.16, 5.249], [9.51, 1.527, 16.902], [3.81, 9.864, 5.889], [0.335, 7.003, 9.538], [6.63, 9.928, 10.875], [9.003, 8.449, 13.592], [2.208, 1.837, 12.163], [7.202, 4.192, 7.3], [10.064, 4.243, 5.911], [8.45, 6.547, 11.737], [4.041, 5.808, 11.096], [5.148, 2.332, 8.652], [7.341, 6.294, 5.701], [0.371, 0.977, 8.516], [5.366, 2.976, 10.958], [2.12, 10.455, 10.279], [2.702, 7.331, 5.377], [9.688, 4.899, 7.362], [8.979, 2.593, 8.336], [5.714, 4.137, 5.284], [2.421, 5.929, 11.112], [4.691, 4.368, 11.524], [8.353, 5.014, 9.563], [9.943, 1.676, 7.384], [4.951, 8.484, 9.916], [5.21, 1.019, 7.665], [0.046, 10.298, 14.663], [9.892, 0.758, 24.908], [2.217, 0.96, 15.165], [4.562, 9.51, 19.352], [1.143, 3.151, 22.893], [2.895, 4.568, 23.374], [1.143, 1.906, 24.48], [8.148, 7.15, 24.484], [7.528, 1.305, 16.721], [6.395, 4.57, 23.373], [8.133, 2.878, 20.721], [6.361, 5.444, 17.34], [9.828, 5.591, 19.495], [2.864, 9.56, 21.295], [2.928, 0.307, 19.659], [2.87, 7.042, 20.988], [8.154, 8.4, 22.901], [9.852, 4.291, 21.262], [1.144, 5.679, 23.093], [9.895, 9.815, 23.387], [1.146, 8.4, 22.9], [1.138, 2.9, 20.769], [1.088, 3.875, 15.163], [9.898, 8.447, 24.863], [2.894, 8.449, 24.857], [8.144, 1.904, 24.478], [2.892, 3.201, 24.849], [1.541, 1.729, 18.918], [6.388, 5.549, 19.582], [9.893, 3.2, 24.854], [4.643, 0.43, 23.09], [6.417, 7.001, 21.04], [1.422, 9.497, 19.162], [6.408, 9.543, 21.23], [1.21, 6.853, 19.079], [4.634, 8.095, 20.799], [2.895, 5.572, 19.46], [4.646, 5.683, 23.086], [9.999, 5.551, 17.466], [6.392, 3.2, 24.844], [2.932, 4.295, 21.161], [2.892, 9.817, 23.383], [6.278, 0.252, 19.5], [2.899, 6.006, 24.902], [6.348, 4.291, 21.22], [8.146, 0.427, 23.094], [9.907, 9.513, 21.187], [6.36, 1.757, 20.962], [4.676, 6.709, 19.225], [2.894, 0.76, 24.905], [1.032, 4.314, 19.371], [1.142, 0.428, 23.096], [4.641, 3.156, 22.89], [6.394, 9.818, 23.382], [7.97, 9.404, 19.166], [6.396, 6.006, 24.901], [8.292, 4.0, 15.524], [8.15, 3.151, 22.892], [8.146, 5.68, 23.09], [8.162, 8.194, 20.792], [4.632, 2.882, 20.786], [4.642, 1.906, 24.474], [4.647, 7.153, 24.48], [9.895, 6.005, 24.906], [9.896, 4.566, 23.378], [7.749, 1.586, 18.844], [1.146, 7.152, 24.485], [9.886, 1.837, 20.636], [6.397, 8.448, 24.854], [2.896, 1.741, 21.106], [4.645, 8.405, 22.898], [6.392, 0.76, 24.903], [1.152, 8.206, 20.741], [0.571, 2.25, 13.744], [0.334, 3.423, 17.115], [1.171, 6.922, 16.628], [2.767, 5.091, 17.457], [6.194, 2.748, 16.529], [4.128, 10.21, 11.962], [8.142, 4.297, 19.316], [4.615, 7.096, 11.959], [4.684, 4.163, 19.192], [7.359, 6.529, 15.165], [4.528, 1.556, 19.054], [4.113, 3.127, 17.127], [7.373, 8.225, 17.121], [5.319, 8.915, 11.712], [4.257, 2.106, 10.055], [9.986, 0.289, 18.91], [9.599, 8.318, 16.222], [5.567, 4.555, 14.747], [6.34, 10.366, 17.441], [2.026, 8.651, 15.422], [6.896, 4.966, 15.719], [7.966, 10.097, 15.487], [8.03, 6.839, 19.104], [9.895, 7.039, 20.91]]}, "structure_after_r2SCAN": {"cell_angstrom": [10.5, 10.5, 30.0], "elements": "O O O Si O O Si O O Si Si Si O O Si Si O Si O Si O Si Si Si O O Si O Si O O O Si Si O O Si O O Si O O Si O O O O O O O O O O Si O Si Si O O Si O O O O O O O O Si O O O O O O O Hf Hf Hf Hf Hf Hf O Hf O Hf O O O O Hf O Hf O O O Hf O O Hf O O O O O O Hf Hf O O O O Hf Hf O O O O O O O O O O Hf O O O O O Hf Hf Hf Hf O Hf O Hf O O O O O Hf La La La O O O O O O O O La La Tc O La O O O O Tc O O O", "tags": "100100001000001110111101111100100010100001000010111100110001100001110101211222212111111212221122221122111111212121212111212221212211222212121221111111111111111111111111", "positions_angstrom": [[1.599, 10.064, 12.928], [1.394, 6.51, 7.349], [8.62, 4.161, 5.092], [0.81, 6.303, 10.912], [8.257, 10.079, 8.631], [5.277, 7.773, 5.563], [3.845, 8.242, 6.131], [9.301, 0.424, 6.53], [6.127, 8.553, 13.14], [4.896, 7.31, 8.842], [1.675, 0.043, 8.717], [8.517, 4.153, 8.219], [9.757, 8.275, 7.263], [2.667, 0.768, 7.68], [8.106, 10.18, 10.268], [7.803, 2.181, 12.026], [8.641, 1.728, 13.262], [6.628, 7.547, 6.417], [4.444, 5.952, 9.525], [2.521, 0.314, 11.818], [6.314, 2.985, 9.617], [8.869, 9.444, 14.792], [4.367, 3.67, 6.134], [9.283, 7.882, 12.06], [8.286, 1.206, 10.748], [10.426, 4.941, 11.136], [8.787, 5.068, 11.065], [0.34, 7.377, 12.038], [2.022, 5.938, 5.966], [6.277, 7.185, 7.984], [9.07, 9.056, 10.933], [3.202, 4.806, 6.0], [3.911, 0.792, 6.669], [8.727, 9.536, 7.181], [6.143, 2.203, 12.09], [3.847, 7.892, 7.735], [1.32, 10.098, 14.621], [3.892, 2.138, 5.711], [4.679, 3.568, 7.723], [0.535, 7.675, 8.069], [0.061, 2.708, 6.26], [8.182, 3.77, 11.763], [7.195, 4.681, 5.762], [7.486, 8.92, 6.349], [1.434, 8.998, 8.313], [0.747, 5.16, 5.249], [8.649, 1.439, 16.514], [3.81, 9.864, 5.889], [0.309, 6.978, 9.52], [6.617, 9.852, 10.954], [8.888, 8.396, 13.509], [2.562, 1.852, 12.126], [7.202, 4.192, 7.3], [10.064, 4.243, 5.911], [8.396, 6.539, 11.666], [3.964, 5.765, 11.065], [5.148, 2.332, 8.652], [7.341, 6.294, 5.701], [0.371, 0.977, 8.516], [5.264, 2.934, 10.948], [2.118, 10.459, 10.277], [2.702, 7.331, 5.377], [9.688, 4.899, 7.362], [8.979, 2.593, 8.336], [5.714, 4.137, 5.284], [2.351, 5.861, 11.084], [4.615, 4.34, 11.464], [8.311, 5.032, 9.531], [9.943, 1.676, 7.384], [4.955, 8.48, 9.922], [5.21, 1.019, 7.665], [-0.322, 10.388, 14.592], [8.973, 0.412, 24.338], [1.89, 1.035, 15.136], [3.669, 9.192, 18.769], [0.223, 2.805, 22.323], [1.976, 4.222, 22.804], [0.223, 1.56, 23.91], [7.229, 6.804, 23.914], [6.695, 1.157, 16.255], [5.475, 4.223, 22.803], [7.211, 2.568, 20.153], [5.506, 5.188, 16.816], [8.921, 5.286, 18.934], [1.962, 9.227, 20.714], [2.026, -0.015, 19.078], [1.98, 6.704, 20.46], [7.235, 8.054, 22.331], [8.94, 3.974, 20.684], [0.225, 5.333, 22.523], [8.976, 9.468, 22.816], [0.227, 8.054, 22.33], [0.22, 2.561, 20.203], [0.589, 3.805, 14.615], [8.979, 8.101, 24.293], [1.975, 8.102, 24.286], [7.224, 1.557, 23.908], [1.973, 2.855, 24.279], [0.617, 1.407, 18.385], [5.479, 5.237, 19.029], [8.974, 2.853, 24.284], [3.724, 0.084, 22.52], [5.519, 6.672, 20.478], [0.537, 9.144, 18.585], [5.485, 9.212, 20.656], [0.331, 6.519, 18.594], [3.733, 7.782, 20.234], [2.026, 5.23, 18.964], [3.726, 5.337, 22.515], [9.184, 5.354, 16.872], [5.472, 2.854, 24.274], [2.001, 3.94, 20.606], [1.973, 9.471, 22.813], [5.36, -0.063, 18.934], [1.98, 5.66, 24.332], [5.443, 3.952, 20.643], [7.227, 0.08, 22.524], [9.006, 9.182, 20.615], [5.432, 1.412, 20.41], [3.763, 6.4, 18.677], [1.974, 0.414, 24.335], [0.11, 3.985, 18.792], [0.222, 0.082, 22.526], [3.722, 2.81, 22.32], [5.474, 9.471, 22.812], [7.057, 9.127, 18.629], [5.476, 5.66, 24.331], [7.346, 3.789, 14.869], [7.23, 2.805, 22.322], [7.227, 5.333, 22.52], [7.254, 7.88, 20.232], [3.724, 2.542, 20.219], [3.723, 1.56, 23.904], [3.728, 6.806, 23.91], [8.975, 5.658, 24.336], [8.976, 4.22, 22.808], [6.815, 1.325, 18.329], [0.226, 6.805, 23.915], [8.96, 1.519, 20.105], [5.477, 8.102, 24.284], [1.995, 1.394, 20.54], [3.726, 8.059, 22.328], [5.472, 0.414, 24.333], [0.256, 7.883, 20.199], [0.46, 2.295, 13.205], [-0.45, 3.235, 16.55], [0.48, 6.812, 16.293], [1.86, 4.852, 16.935], [5.354, 2.58, 15.965], [4.033, 10.009, 12.097], [7.244, 4.008, 18.744], [4.512, 7.062, 11.936], [3.766, 3.86, 18.651], [6.438, 6.327, 14.647], [3.628, 1.238, 18.468], [3.187, 2.814, 16.47], [6.632, 7.998, 16.585], [5.29, 8.816, 11.733], [4.206, 2.076, 9.994], [9.105, -0.03, 18.38], [8.992, 8.5, 16.133], [4.57, 4.366, 14.261], [5.547, 10.101, 16.815], [1.601, 8.695, 15.301], [5.962, 4.738, 15.172], [7.403, 10.096, 14.937], [7.131, 6.562, 18.525], [8.981, 6.714, 20.346]]}, "run_times": ["melt and quench of 2 cells with the learned potential PET-MAD, 64 runs (168 atoms): 2,134 to 11,784 s each on 4 vCPUs (AMD EPYC, Intel Xeon).", "r²SCAN relaxation, 128 runs (168 atoms): 155 to 1,141 s each on 16 vCPUs (AMD EPYC, Intel Xeon).", "HSE06 single point, 4 runs (168 atoms): 984 to 2,833 s each on 16 vCPUs (AMD EPYC, Intel Xeon)."]}